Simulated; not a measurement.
{"formula": "SrCaAu4Zn2", "space_group": "R-3m", "property": "optical response and colour of a metal", "method": {"name": "r²SCAN", "program": "dft", "known_error": "In our tests on 21 metals, its reflectance near 633 nm missed the measured one by 4 percentage points in the median, but by 19 to 28 in copper, TiN and AuAl₂, and in an earlier test by 38 in VN."}, "notes": ["The spectrum is that of independent particles, without local fields or spin–orbit coupling. The free electrons' damping isn't calculated, but taken as 0.1 eV. The transitions between bands are smeared by 0.1 eV, and their lifetimes, which would smooth peaks and dips, are left out.", "A reflectance is a flat surface's at normal incidence, and the colour is that of its mirror reflection in daylight. They and ε are means over polarisations. The film is free-standing and has that mean ε, and the sunlight is AM1.5G. The sphere is far smaller than the wavelength, and a value for a range is a mean over photon energy.", "r²SCAN puts the filled d bands of Au too high, so any transitions from them begin too low, in a true metal by some tenths of an eV.", "The lowest plasmon is taken as the first energy at which ε₁ rises through zero with an ε₂ under 2, or under 5 if that zero is sharp. The strongest peak of energy loss can lie far higher."], "values": {"unscreened_plasma_energy_of_free_electrons_eV": 6.09, "least_unscreened_plasma_energy_over_polarisations_eV": 3.47, "polarisation_of_plasmon_and_onset": "across c", "lowest_plasmon_eV": 7.95, "interband_onset_eV": null, "reflectance_percent": {"450 nm": 60, "550 nm": 66, "633 nm": 71, "650 nm": 71}, "permittivity_at_633_nm": {"ε1": -12, "ε2": 9.2}, "interband_ε2": {"0.5 eV": 38, "0.75 eV": 40, "1 eV": 23, "1.25 eV": 15, "1.5 eV": 16, "2 eV": 8.4, "3 eV": 4.3, "5 eV": 5.0}, "plasmonic_quality_−ε1/ε2_at_633_nm": 1.3, "colour_CIELAB": {"L*": 85, "a*": 2, "b*": 5, "C*": 5}, "sunlight_absorbed_by_an_opaque_piece_percent": 30, "daylight_through_a_10_nm_film_percent": 43, "width_of_hyperbolic_range_eV": 0.0, "absorption_of_a_small_sphere_in_water_um2_per_um3": {"400 to 700 nm": 27, "700 to 1350 nm": 4.5}, "mean_interband_ε2_from_800_to_2500_nm": 25}, "structure": {"cell": {"a": 4.503, "c": 30.522}, "sites": [["Sr", "3a", 0, 0, 0], ["Ca", "3b", 0, 0, 0.5], ["Au", "6c", 0, 0, 0.1076], ["Au", "6c", 0, 0, 0.3991], ["Zn", "6c", 0, 0, 0.246]], "relaxed_in": "r²SCAN", "starting_structure": "a calculated one from the Alexandria database"}, "ground_state": {"method": "r²SCAN", "program": "dft", "energy_above_hull_meV_per_atom": 46, "magnetic_order": "none"}, "notes_on_the_results": {"notes": ["The free electrons' plasma energy is 6.09 eV (7.0 across c and 3.5 along c). The plasmon is given for light polarised across c, where the crystal conducts best. With the transitions between bands, the lowest plasmon lies at 7.95 eV, where that polarisation's ε₁ rises through zero and ε₂, with the free electrons' part, is 1.8. By axis, the lowest plasmons are: 7.95 eV across c and none under 8 eV (a zero at 1.09 eV is too damped) along c.", "Up to 8 eV, the mean ε₂ of the transitions between bands has a local peak of 5.0 at 5.0 eV. For light polarised across c, the ε₂ of the transitions between bands is already over 1 at 0.3 eV, the lowest energy that is looked at, so no onset is given. A clear window, in which it stays under 1 just above the plasmon, is looked for only where the plasmon lies under 5 eV.", "At 633 nm, by axis, ε is −17 + 8.6i across c and −2.8 + 11i along c. Depending on the polarisation, it reflects 81% across c and 50% along c, a contrast of 32 points by the unrounded values.", "Between 0.5 and 5 eV, a small sphere of it in water absorbs with its most prominent peak at 3.26 eV, where its cross-section for each volume is 98 μm² per μm³ and ε is −3.4 + 2.6i for the polarisation that absorbs most. The sphere's plasmon needs ε₁ near −3.5 and a small ε₂.", "From 3.86 eV to 7.95 eV, ε₁ is negative for one polarisation and positive for another, and that is the widest of several such stretches. But to count as hyperbolic it has to be larger in size than ε₂ in both, and no such range is 0.05 eV wide. Within that stretch it comes nearest at 5.02 eV, where ε is −1.3 + 4.7i across c and 1.7 + 5.7i along c."]}, "run_times": {"this_property": ["r²SCAN single point with independent-particle optics (8 atoms, 432 k-points, 123 bands, k·p interpolation between the k-points): 69 s on 4 vCPUs (AMD EPYC)."]}}